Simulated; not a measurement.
{"formula": "MgVZn6", "space_group": "P4/mmm", "property": "magnetic moments under pressure", "method": {"name": "r²SCAN, from cells of slightly less and more volume with the shape and atoms relaxed, at 0 K", "program": "dft", "known_error": "In our tests of r²SCAN on three strongly magnetic metals, the net moment's fall with pressure was within 12% of the measured one in two of them, but three times too small in YFe₂, and in 29 crystals whose d ln m/d ln V was 1 or more, another meta-GGA found no magnetic order in half, and typically differed by a factor of two in the rest."}, "notes": ["The remaining notes are on the crystal's structure and ground state.", "r²SCAN can give a metal moments that are too large, or that the real one lacks, and can choose the wrong order."], "caution": "The crystal's structure or ground state is in some doubt; see the notes after the results.", "structure": {"cell": {"a": 3.835, "c": 8.071}, "sites": [["Mg", "1a", 0, 0, 0], ["V", "1b", 0, 0, 0.5], ["Zn", "1c", 0.5, 0.5, 0], ["Zn", "1d", 0.5, 0.5, 0.5], ["Zn", "4i", 0, 0.5, 0.2574]], "relaxed_in": "r²SCAN", "starting_structure": "a calculated one from the Alexandria database"}, "values": {"log_moment_slope_with_log_volume": 1.09, "hydrostatic_bulk_modulus_GPa": 86.0}, "ground_state": {"method": "r²SCAN", "program": "dft", "energy_above_hull_meV_per_atom": 68, "magnetic_order": "antiferromagnetic"}, "notes_on_the_results": {"notes": ["With 2% less and more volume (steps of 0.02 in ln V), and the shape and atoms relaxed, in the same magnetic order, the pressure changes by +1.80 and −1.64 GPa, which is a bulk modulus of 86.0 GPa. Each 1% of volume changes a by 0.32% and c by 0.35%.", "The integral of the spin density's size, which is 0.36 μB per atom, changes by −2.26% when squeezed and by +2.08% when stretched, so d ln m/d ln V is 1.09.", "The remaining notes are on the crystal's structure and ground state.", "In its magnetic order, a distortion strains the crystal by up to 2.6% and shifts atoms by up to 0.01 Å, which is averaged out in the structure that is given."]}, "run_times": {"this_property": ["r²SCAN relaxation in a fixed cell, 8 runs (16 atoms, 400 k-points, spin-polarised): from 40 s to 84 s (both of those: 3 steps) on 16 vCPUs (Intel Xeon), summing to 6.9 min."]}}